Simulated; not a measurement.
{"formula": "Y2Mg2In", "space_group": "Cmmm", "property": "relaxed structure and formation energy", "method": {"name": "r²SCAN", "program": "dft", "known_error": "On alloys and other crystals with few anions or none in our tests, it missed measured formation enthalpies by 0.05 eV per atom and volumes by 1.5% on average. Its competing phases and elements may have used any of our builds. Put on one zero, their energies agreed within 0.13 meV per atom in nine of ten, but about one magnetic run in fifty ended in another state."}, "notes": ["A learned potential took the relaxation's first steps, and DFT finished it. No distortion of lower symmetry was looked for, except any that an order of spins or orbitals brings, so the crystal may be unstable against one.", "The hull is built from a list of measured and predicted phases of these elements, in the same method. Most of those were relaxed by a learned potential and then loosely by DFT, which in a few left the potential's cell as it was.", "In our tests the cohesive energies of 22 transition metals missed by 0.4 eV per atom on average, and a compound carries its elements' errors in proportion.", "The states at the Fermi level are averaged over about 0.1 eV.", "The formation energy is relative to hcp Y (ferromagnetic in r²SCAN, unlike the real metal; the moments lower that metal by about 40 meV per Y atom), hcp Mg and tetragonal In.", "Our list of phases has no other structure of this formula, so none was compared.", "r²SCAN can give a metal moments that are too large, or that the real one lacks, and can choose the wrong order."], "caution": "Some of these results are doubtful; see the notes after them.", "structure": {"cell": {"a": 4.935, "b": 15.276, "c": 3.465}, "sites": [["Y", "4i", 0, 0.1103, 0], ["Mg", "4j", 0, 0.2995, 0.5], ["In", "2c", 0.5, 0, 0.5]], "relaxed_in": "r²SCAN", "before_relaxation": {"source": "a calculated one from the Alexandria database", "space_group": "Cmmm", "cell": {"a": 4.961, "b": 15.493, "c": 3.42}, "sites": [["Y", "4i", 0, 0.109, 0], ["Mg", "4j", 0, 0.2981, 0.5], ["In", "2c", 0.5, 0, 0.5]]}}, "values": {"formation_energy_eV_per_atom": -0.257, "energy_above_hull_meV_per_atom": 103, "cohesive_energy_eV_per_atom": 3.07, "band_gap_eV": 0.0, "states_at_fermi_level_per_eV_per_atom": 0.62, "unenhanced_sommerfeld_coefficient_mJ_per_K2_per_mol_of_atoms": 1.46, "density_g_per_cm3": 4.34, "volume_Å3_per_atom": 26.12, "magnetic_order": "ferromagnetic", "kind_of_order_is_decided_in_this_method": false, "net_moment_μB_per_formula_unit": 1.51, "dimensions_of_bonding": 3, "is_polar": false, "nearest_neighbours_Å": {"Mg–Mg": 2.89, "Mg–In": 3.06, "Y–Mg": 3.32}, "neighbours": {"Y": "6 Mg (4 at 3.32 and 2 at 3.37 Å), 3 Y (1 at 3.37 and 2 at 3.47 Å) and 4 In at 3.45 Å", "Mg": "4 Mg (2 at 2.89 and 2 at 3.47 Å), 1 In at 3.06 Å and 6 Y (4 at 3.32 and 2 at 3.37 Å)", "In": "2 Mg at 3.06 Å (180° apart), 8 Y at 3.45 Å and 2 In at 3.47 Å [cuboctahedron]"}, "lowest_mixture_of_other_formulas": [{"formula": "YMgIn", "space_group": "P-62m", "share_of_atoms": 0.45, "formation_energy_eV_per_atom": -0.524, "structure_is_from": "the Materials Project"}, {"formula": "Y4Mg3In", "space_group": "R-3m", "share_of_atoms": 0.4, "formation_energy_eV_per_atom": -0.269, "structure_is_from": "Alexandria"}, {"formula": "YMg2", "space_group": "P6_3/mmc", "share_of_atoms": 0.15, "formation_energy_eV_per_atom": -0.108, "structure_is_from": "the Materials Project"}], "energy_above_that_mixture_meV_per_atom": 103}, "notes_on_the_results": {"notes": ["The magnetic order is undecided, since the lowest states are too close to rank with confidence."]}, "run_times": {"relaxation_and_ground_state": ["The learned potential PET-MAD, first guess at the structure, which DFT may not use (5 atoms): 11 s on 4 vCPUs (AMD EPYC).", "r²SCAN single point, 11 runs: from 8 s (5 atoms, 336 k-points, light settings) to 31 s (10 atoms, 168 k-points, spin-polarised, light settings) on 4 vCPUs (Intel Xeon), summing to 3.9 min.", "r²SCAN single point, 8 runs (spin-polarised): from 4 s (10 atoms, 192 k-points, light settings) to 32 s (10 atoms, 320 k-points) on 16 vCPUs, summing to 2.0 min.", "r²SCAN relaxation, 4 runs (spin-polarised): from 14 s (5 atoms, 288 k-points, 5 steps) to 34 s (10 atoms, 320 k-points, 3 steps) on 16 vCPUs (Intel Xeon), summing to 88 s.", "r²SCAN single point with band energies (5 atoms, 640 k-points, bands at 310 k-points, spin-polarised): 16 s on 16 vCPUs (Intel Xeon).", "Together these used 77 vCPU-minutes."]}}